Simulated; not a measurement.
{"formula": "EuSeO4", "space_group": "Cmcm", "property": "band gap", "method": {"name": "HSE06, without phonons or spin–orbit coupling", "program": "our DFT code", "known_error": "In our tests on three rock-salt chalcogenides of divalent europium, HSE06's gap was 1 to 1.5 eV narrower than the measured one, and we have no test on its other compounds."}, "notes": ["The least direct gap is taken within one spin.", "With divalent europium this gap depends on the code: VASP's is usually about 0.3 eV narrower than our DFT code's.", "HSE06 with spin–orbit coupling isn't set up here for magnets.", "Coordinates of k are in the reciprocal axes of the conventional cell.", "The remaining notes are on the crystal's structure and ground state.", "r²SCAN can make the volume of a compound of divalent Eu 5% too small.", "r²SCAN can choose the wrong magnetic order in a metal."], "caution": "The crystal's structure or ground state is in some doubt; see the notes after the results.", "structure": {"cell": {"a": 5.695, "b": 8.231, "c": 8.318}, "sites": [["Eu", "4a", 0, 0, 0], ["Se", "4c", 0, 0.3943, 0.25], ["O", "8f", 0, 0.2917, 0.0799], ["O", "8g", 0.2429, 0.5065, 0.25]], "relaxed_in": "r²SCAN", "starting_structure": "a calculated one from the Materials Project"}, "values": {"band_gap_eV": 1.55, "gap_type": "indirect, but nearly direct", "valence_top_at": "zone-boundary point k = (0, 1, 0)", "conduction_bottom_at": "Γ", "least_direct_gap_eV": 1.58, "least_direct_gap_at": "Γ", "band_gap_with_spin_orbit_eV": null}, "ground_state": {"method": "r²SCAN", "program": "our DFT code", "energy_above_hull_meV_per_atom": 119, "band_gap_eV": 0.0, "magnetic_order": "ferromagnetic", "kind_of_order_is_decided_in_this_method": false}, "notes_on_the_results": {"notes": ["Both edges belong to the majority spin.", "The structure was relaxed as a metal's, since r²SCAN leaves it no gap.", "The remaining notes are on the crystal's structure and ground state.", "Another structure of this formula, one built by analogy with a form of CaSeO₄, in space group I4_1/a, lies 63 meV per atom below the crystal.", "Going by its formulas, the lowest mixture of competing phases holds more trivalent Eu than the crystal does. r²SCAN binds that ion too weakly, and so puts the crystal too low against that mixture.", "The magnetic order is undecided, since the lowest states are too close to rank with confidence.", "r²SCAN puts europium's filled 4f states too high, which often closes a gap, and then makes its magnetic order unreliable. In that functional the crystal's electrons nearly fill whole bands, so the real one may well be a semiconductor."]}, "run_times": {"this_property": ["Our DFT code, HSE06 single point with band energies (12 atoms, 108 k-points, bands at 6 k-points, spin-polarised): 74 s on 16 vCPUs (Intel Xeon)."]}}